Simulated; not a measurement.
{"formula": "CsBaSb", "space_group": "P4/nmm", "property": "relaxed structure and formation energy", "method": {"name": "r²SCAN+rVV10", "program": "dft"}, "notes": ["A learned potential took the relaxation's first steps, and DFT finished it. No distortion of lower symmetry was looked for, except any that an order of spins or orbitals brings, so the crystal may be unstable against one.", "The values with spin–orbit coupling rest on a further run, with no atom moved. All the others leave it out.", "The hull is built from a list of measured and predicted phases of these elements, in the same method. Most of those were relaxed by a learned potential and then loosely by DFT, which in a few left the potential's cell as it was.", "The formation energy is relative to bcc Cs, bcc Ba and rhombohedral Sb.", "The gap in r²SCAN+rVV10 is typically 20 to 30% too narrow, by our tests.", "With spin–orbit coupling a gap in r²SCAN+rVV10 is usually too narrow, so it needn't be nearer the real one than the gap without."], "values": {"formation_energy_eV_per_atom": -0.971, "energy_above_hull_meV_per_atom": 50, "cohesive_energy_eV_per_atom": 2.9, "band_gap_eV": 1.47, "gap_is_direct": true, "least_direct_gap_eV": 1.47, "density_g_per_cm3": 4.21, "volume_Å3_per_atom": 51.56, "magnetic_order": "none", "formation_energy_with_spin_orbit_eV_per_atom": -0.973, "band_gap_with_spin_orbit_eV": 1.36, "least_direct_gap_with_spin_orbit_eV": 1.36, "dimensions_of_bonding": 3, "is_polar": false, "nearest_neighbours_Å": {"Ba–Sb": 3.47, "Cs–Sb": 3.76}, "neighbours": {"Cs": "5 Sb (1 at 3.76 and 4 at 4.43 Å), 4 Ba at 4.42 Å and 4 Cs at 4.76 Å [1 more Sb at 5.11 Å]", "Ba": "4 Sb at 3.47 Å, 4 Ba at 4.18 Å and 4 Cs at 4.42 Å", "Sb": "4 Ba at 3.47 Å and 5 Cs (1 at 3.76 and 4 at 4.43 Å) [1 more Cs at 5.11 Å]"}, "lowest_mixture_of_other_formulas": [{"formula": "Ba3Sb2", "space_group": "Pnma", "share_of_atoms": 0.556, "formation_energy_eV_per_atom": -1.299, "structure_is_from": "our own calculations"}, {"formula": "Cs3Sb", "space_group": "Pmmn", "share_of_atoms": 0.444, "formation_energy_eV_per_atom": -0.578, "structure_is_from": "our own calculations"}], "energy_above_that_mixture_meV_per_atom": 8}, "structure": {"origin_choice": 2, "cell": {"a": 5.906, "c": 8.869}, "sites": [["Cs", "2c", 0.25, 0.25, 0.3713], ["Ba", "2a", 0.75, 0.25, 0], ["Sb", "2c", 0.25, 0.25, 0.795]], "relaxed_in": "r²SCAN+rVV10", "before_relaxation": {"source": "a calculated one from the Open Quantum Materials Database", "space_group": "P4/nmm", "origin_choice": 2, "cell": {"a": 5.998, "c": 9.012}, "sites": [["Cs", "2c", 0.25, 0.25, 0.3752], ["Ba", "2a", 0.75, 0.25, 0], ["Sb", "2c", 0.25, 0.25, 0.7976]]}}, "notes_on_the_results": {"notes": ["The crystal lies 50 meV per atom above another structure of this formula, one from OQMD in space group Pnma. That structure has a formation energy of −1.020 eV per atom and 47.6 Å³ per atom, and is listed with 12 atoms in its primitive cell. On its own mesh of k-points, that structure's gap is 1.6 eV in r²SCAN+rVV10.", "No moments survive from a start with parallel spins.", "The band gap is direct, at Γ."], "on_the_method": {"known_error": "On compounds with a large volume per atom in our tests, it missed measured formation enthalpies by 0.06 eV per atom and volumes by 1.7% on average. Its competing phases and elements may have used any of our builds. Put on one zero, their energies agreed within 0.13 meV per atom in nine of ten, but about one magnetic run in fifty ended in another state."}}, "run_times": {"relaxation_and_ground_state": ["The learned potential PET-MAD, first guess at the structure, which DFT may not use (6 atoms): 10 s on 4 vCPUs (Intel Xeon).", "r²SCAN+rVV10 single point, 2 runs (6 atoms, 36 k-points): 7 s and 11 s (spin-polarised) on 4 vCPUs (Intel Xeon).", "r²SCAN+rVV10 relaxation (6 atoms, 36 k-points, 7 steps): 14 s on 4 vCPUs (Intel Xeon).", "r²SCAN+rVV10 relaxation (6 atoms, 150 k-points, 2 steps): 4 s on 16 vCPUs (AMD EPYC).", "r²SCAN+rVV10 single point with band energies, 2 runs (6 atoms, 36 k-points): 12 s (bands at 5 k-points) and 22 s (bands at 64 k-points) on 4 vCPUs (Intel Xeon).", "r²SCAN+rVV10+SOC single point with band energies, 2 runs (6 atoms, 36 k-points): 5 s (with a search for the band edges over many further k-points) and 11 s (bands at 9 k-points) on 16 vCPUs.", "Together these used 10 vCPU-minutes."]}}